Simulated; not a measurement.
{"formula": "Ti2PdAu", "space_group": "P4/mmm", "property": "relaxed structure and formation energy", "method": {"name": "r²SCAN", "program": "our DFT code", "known_error": "On alloys and other crystals with few anions or none in our tests, it missed measured formation enthalpies by 0.05 eV per atom and volumes by 1.5% on average. Its competing phases and elements may have used any of our builds. Put on one zero, their energies agreed within 0.13 meV per atom in nine of ten, but about one magnetic run in fifty ended in another state."}, "notes": ["A learned potential took the relaxation's first steps, and DFT finished it. No distortion of lower symmetry was looked for, except any that an order of spins or orbitals brings, so the crystal may be unstable against one.", "The values with spin–orbit coupling rest on a further run, with no atom moved and the spins started along c. All the others leave it out. In our tests on six compounds, our DFT code and VASP differed by 0.01 eV per atom on average in the coupling's effect on the formation energy.", "The hull is built from a list of measured and predicted phases of these elements, in the same method. Most of those were relaxed by a learned potential and then loosely by DFT, which in a few left the potential's cell as it was.", "In our tests the cohesive energies of 22 transition metals missed by 0.4 eV per atom on average, and a compound carries its elements' errors in proportion.", "The states at the Fermi level are averaged over about 0.1 eV.", "The formation energy is relative to ω-Ti (lower in r²SCAN than its usual form), fcc Pd (ferromagnetic in r²SCAN, unlike the real metal; the moments lower that metal by about 10 meV per Pd atom) and fcc Au.", "Our list of phases has no other structure of this formula, so none was compared.", "r²SCAN can give a metal moments that are too large, or that the real one lacks, and can choose the wrong order."], "structure": {"cell": {"a": 4.009, "c": 3.998}, "sites": [["Ti", "2e", 0, 0.5, 0.5], ["Pd", "1a", 0, 0, 0], ["Au", "1c", 0.5, 0.5, 0]], "relaxed_in": "r²SCAN", "before_relaxation": {"source": "a calculated one from the Alexandria database", "space_group": "P4/mmm", "cell": {"a": 4.01, "c": 4.034}, "sites": [["Ti", "2e", 0, 0.5, 0.5], ["Pd", "1a", 0, 0, 0], ["Au", "1c", 0.5, 0.5, 0]]}}, "values": {"formation_energy_eV_per_atom": -0.492, "energy_above_hull_meV_per_atom": 45, "cohesive_energy_eV_per_atom": 4.71, "band_gap_eV": 0.0, "states_at_fermi_level_per_eV_per_atom": 0.78, "unenhanced_sommerfeld_coefficient_mJ_per_K2_per_mol_of_atoms": 1.85, "density_g_per_cm3": 10.31, "volume_Å3_per_atom": 16.07, "magnetic_order": "antiferromagnetic", "kind_of_order_is_decided_in_this_method": true, "net_moment_μB_per_formula_unit": 0.0, "formation_energy_with_spin_orbit_eV_per_atom": -0.517, "band_gap_with_spin_orbit_eV": 0.0, "states_at_fermi_level_with_spin_orbit_per_eV_per_atom": 0.78, "dimensions_of_bonding": 3, "is_polar": false, "nearest_neighbours_Å": {"Ti–Au": 2.83, "Ti–Pd": 2.83}, "neighbours": {"Ti": "4 Pd at 2.83 Å, 4 Au at 2.83 Å and 4 Ti at 2.83 Å [cuboctahedron]", "Pd": "8 Ti at 2.83 Å and 4 Au at 2.83 Å [cuboctahedron]", "Au": "8 Ti at 2.83 Å and 4 Pd at 2.83 Å [cuboctahedron]"}, "shortest_distances_of_other_pairs_Å": {"Pd–Pd": 4.0, "Au–Au": 4.0}, "lowest_mixture_of_other_formulas": [{"formula": "Ti3Au", "space_group": "Pm-3n", "share_of_atoms": 0.4, "formation_energy_eV_per_atom": -0.387, "structure_is_from": "the Materials Project"}, {"formula": "TiPdAu", "space_group": "I4mm", "share_of_atoms": 0.3, "formation_energy_eV_per_atom": -0.63, "structure_is_from": "Alexandria"}, {"formula": "Ti2Pd3Au", "space_group": "P4mm", "share_of_atoms": 0.3, "formation_energy_eV_per_atom": -0.646, "structure_is_by_analogy": true}], "energy_above_that_mixture_meV_per_atom": 45}, "run_times": {"relaxation_and_ground_state": ["The learned potential PET-MAD, first guess at the structure, which DFT may not use (4 atoms): 11 s on 4 vCPUs (Intel Xeon).", "Our DFT code, r²SCAN single point, 11 runs: from 5 s (4 atoms, 686 k-points, light settings) to 31 s (16 atoms, 180 k-points, spin-polarised, light settings) on 4 vCPUs (AMD EPYC), summing to 1.9 min.", "Our DFT code, r²SCAN single point, 5 runs (spin-polarised): from 6 s (16 atoms, 192 k-points, light settings) to 33 s (16 atoms, 864 k-points) on 16 vCPUs (AMD EPYC), summing to 85 s.", "Our DFT code, r²SCAN relaxation (4 atoms, 588 k-points, spin-polarised, 5 steps): 15 s on 4 vCPUs (AMD EPYC).", "Our DFT code, r²SCAN relaxation, 5 runs (spin-polarised): from 14 s (4 atoms, 3,168 k-points, 4 steps) to 73 s (16 atoms, 864 k-points, 5 steps) on 16 vCPUs, summing to 2.8 min.", "Our DFT code, r²SCAN single point, 2 runs (spin-polarised, light settings): 31 s (8 atoms, 384 k-points) and 38 s (4 atoms, 686 k-points) on 4 vCPUs (AMD EPYC).", "Our DFT code, r²SCAN single point with band energies (8 atoms, 1,728 k-points, bands at 160 k-points, spin-polarised): 26 s on 16 vCPUs (AMD EPYC).", "Our DFT code, r²SCAN single point with density of states (8 atoms, 144 k-points, 1,152-point k-mesh for the density of states, spin-polarised): 8 s on 16 vCPUs (AMD EPYC).", "Our DFT code, r²SCAN+SOC single point with density of states (8 atoms, 144 k-points, 1,152-point k-mesh for the density of states): 27 s on 16 vCPUs (AMD EPYC).", "Together these used 97 vCPU-minutes."]}}